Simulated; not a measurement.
{"series": "Ti(C2H4)Br3* → TiBr3* + C2H4*, on the clean faces of conductors", "what_changes": "the face", "about": "These values are gathered from the members' own records, and the series may have further members that aren't given here. A pair of members is compared in the methods that have both. The methods disagree on it if two put it in opposite orders, each by more than any stated margin, and it's otherwise too close to tell if one is within that margin. Signs are counted likewise. A percentage is null where the mean size is within the margin. Agreement between methods doesn't show that they're right.", "quantities": [{"quantity": "the reaction's energy, in eV", "methods_and_checks": ["Plane-wave PAW DFT. rev-vdW-DF2 made the structures and vibrations, from starts that learned potentials proposed, and r²SCAN+rVV10, optB88-vdW and RPBE are single points on those structures. optB88-vdW is close kin to rev-vdW-DF2, so their agreement shows little, and RPBE has no dispersion, so it binds large fragments too weakly. A star marks what is adsorbed. Each fragment is alone in its cell on a clean face, where a film that grows is crowded and rough. Energies are electronic, with no zero-point energy unless they say so. Against 9 binding energies of H, O and small molecules on Ru, Rh and Ir, derived from measurements, the mean absolute error was 0.33 eV (29% of the mean size) in rev-vdW-DF2, 0.49 (43%) in r²SCAN+rVV10, 0.33 (29%) in optB88-vdW and 0.29 (25%) in RPBE. In rev-vdW-DF2, all of them were too strong. RPBE's error is mostly that of NH₃ and two alkanes, which it binds too weakly or not at all. In rev-vdW-DF2, 7 differences between them of over 0.2 eV (0.61 on average) were 25% off, and 100% had the right sign. So rev-vdW-DF2 missed our pass mark (0.2 eV and 25%, with differences under 50% off and 85% right in sign). Trends between faces are barely tested. No measured case had a halogen, a precursor or a large ligand, or was on Mo or a compound. In all 26 whole reactions that were checked against tabulated enthalpies (of metal halides, carbonyls and RuO₄), all four methods put the way from the gaseous precursor to the film too far uphill, by a mean 1.6 to 1.9 eV a molecule (47% to 57% of the mean size). Their spread doesn't show this error, and how it's shared among the steps is unknown."], "members": [{"member": "Al₃Ti(110)", "note": "TiBr3* has a moment in r²SCAN+rVV10 that differs from rev-vdW-DF2's by over 2 μB, so that energy may include the slab's own magnetism. TiBr3* had the program's warning on its electronic state: unconfirmed state.", "rev-vdW-DF2": 0.41, "r²SCAN+rVV10": 0.37, "optB88-vdW": 0.39, "RPBE": 0.32}, {"member": "γ-TiAl(110)", "note": "TiBr3* has a moment, but r²SCAN+rVV10 would make the whole slab a magnet. So that method ran without spin, and its energy includes rev-vdW-DF2's change with spin, of -0.00 eV. TiBr3* has a moment in RPBE that differs from rev-vdW-DF2's by over 2 μB, so that energy may include the slab's own magnetism.", "rev-vdW-DF2": 0.45, "r²SCAN+rVV10": 0.46, "optB88-vdW": 0.54, "RPBE": 0.51}], "agreement": {"margin": 0.05, "all methods but RPBE": {"on_each_member's_sign": {"agree": 2, "disagree": 0}, "on_each_pair's_order": {"agree": 0, "disagree": 0, "too_close_to_tell": 1}}, "all methods": {"on_each_member's_sign": {"agree": 2, "disagree": 0}, "on_each_pair's_order": {"agree": 0, "disagree": 0, "too_close_to_tell": 1}}, "r²SCAN+rVV10 against rev-vdW-DF2": {"on_each_member's_sign": {"agree": 2, "disagree": 0}, "on_each_pair's_order": {"agree": 0, "disagree": 0, "too_close_to_tell": 1}, "mean_difference": -0.015, "mean_absolute_difference_as_percent_of_the_mean_size": 5.8, "mean_absolute_difference_in_changes_between_members_as_percent_of_their_mean_size": null}, "optB88-vdW against rev-vdW-DF2": {"on_each_member's_sign": {"agree": 2, "disagree": 0}, "on_each_pair's_order": {"agree": 0, "disagree": 0, "too_close_to_tell": 1}, "mean_difference": 0.035, "mean_absolute_difference_as_percent_of_the_mean_size": 12.8, "mean_absolute_difference_in_changes_between_members_as_percent_of_their_mean_size": null}, "RPBE against rev-vdW-DF2": {"on_each_member's_sign": {"agree": 2, "disagree": 0}, "on_each_pair's_order": {"agree": 0, "disagree": 0, "too_close_to_tell": 1}, "mean_difference": -0.015, "mean_absolute_difference_as_percent_of_the_mean_size": 17.4, "mean_absolute_difference_in_changes_between_members_as_percent_of_their_mean_size": null}}}, {"quantity": "the barrier, as the rise from the reactants to the highest of them, the top and the products, in eV", "methods_and_checks": ["Plane-wave PAW DFT. rev-vdW-DF2 made the structures and vibrations, from starts that learned potentials proposed, and r²SCAN+rVV10, optB88-vdW and RPBE are single points on those structures. optB88-vdW is close kin to rev-vdW-DF2, so their agreement shows little, and RPBE has no dispersion, so it binds large fragments too weakly. A star marks what is adsorbed. Each fragment is alone in its cell on a clean face, where a film that grows is crowded and rough. Energies are electronic, with no zero-point energy unless they say so. Against 15 barriers of small molecules on Ru, Rh, Ir and NiAl, derived from measurements (three are those of functionals that match molecular beams, one of them RPBE), the mean absolute error was 0.41 eV (46% of the mean size) in rev-vdW-DF2, 0.50 (55%) in r²SCAN+rVV10, 0.35 (39%) in optB88-vdW and 0.16 (18%) in RPBE. On average rev-vdW-DF2 put the 7 from the gas 0.56 eV (77%) too low, the 5 splittings on the surface 0.29 eV (31%) too low and the 3 recombinations 0.28 eV (22%) too high. In rev-vdW-DF2, 29 differences between them of over 0.2 eV (0.87 on average) were 58% off, and 86% had the right sign. So rev-vdW-DF2 missed our pass mark (0.2 eV and 25%, with differences under 50% off and 85% right in sign). RPBE met it. Trends between faces are barely tested. No measured case had a halogen, a precursor or a large ligand, or was on Mo or a silicide. In all 26 whole reactions that were checked against tabulated enthalpies (of metal halides, carbonyls and RuO₄), all four methods put the way from the gaseous precursor to the film too far uphill, by a mean 1.6 to 1.9 eV a molecule (47% to 57% of the mean size). Their spread doesn't show this error, and how it's shared among the steps is unknown."], "members": [{"member": "Al₃Ti(110)", "note": "TiBr3* has a moment in r²SCAN+rVV10 that differs from rev-vdW-DF2's by over 2 μB, so that energy may include the slab's own magnetism. TiBr3* had the program's warning on its electronic state: unconfirmed state. The top has a moment in r²SCAN+rVV10 that differs from rev-vdW-DF2's by over 2 μB, so that energy may include the slab's own magnetism.", "rev-vdW-DF2": 0.53, "r²SCAN+rVV10": 0.54, "optB88-vdW": 0.5, "RPBE": 0.45}, {"member": "γ-TiAl(110)", "note": "TiBr3* has a moment, but r²SCAN+rVV10 would make the whole slab a magnet. So that method ran without spin, and its energy includes rev-vdW-DF2's change with spin, of -0.00 eV. TiBr3* has a moment in RPBE that differs from rev-vdW-DF2's by over 2 μB, so that energy may include the slab's own magnetism.", "rev-vdW-DF2": 0.54, "r²SCAN+rVV10": 0.64, "optB88-vdW": 0.54, "RPBE": 0.51}], "agreement": {"margin": 0.05, "all methods but RPBE": {"on_each_member's_sign": {"agree": 2, "disagree": 0}, "on_each_pair's_order": {"agree": 0, "disagree": 0, "too_close_to_tell": 1}}, "all methods": {"on_each_member's_sign": {"agree": 2, "disagree": 0}, "on_each_pair's_order": {"agree": 0, "disagree": 0, "too_close_to_tell": 1}}, "r²SCAN+rVV10 against rev-vdW-DF2": {"on_each_member's_sign": {"agree": 2, "disagree": 0}, "on_each_pair's_order": {"agree": 0, "disagree": 0, "too_close_to_tell": 1}, "mean_difference": 0.055, "mean_absolute_difference_as_percent_of_the_mean_size": 10.3, "mean_absolute_difference_in_changes_between_members_as_percent_of_their_mean_size": null}, "optB88-vdW against rev-vdW-DF2": {"on_each_member's_sign": {"agree": 2, "disagree": 0}, "on_each_pair's_order": {"agree": 0, "disagree": 0, "too_close_to_tell": 1}, "mean_difference": -0.015, "mean_absolute_difference_as_percent_of_the_mean_size": 2.8, "mean_absolute_difference_in_changes_between_members_as_percent_of_their_mean_size": null}, "RPBE against rev-vdW-DF2": {"on_each_member's_sign": {"agree": 2, "disagree": 0}, "on_each_pair's_order": {"agree": 0, "disagree": 0, "too_close_to_tell": 1}, "mean_difference": -0.055, "mean_absolute_difference_as_percent_of_the_mean_size": 10.3, "mean_absolute_difference_in_changes_between_members_as_percent_of_their_mean_size": null}}}]}